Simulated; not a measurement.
{"formula": "In3MoO7", "space_group": "P2_1", "property": "orbital make-up of the electronic states", "method": {"name": "r²SCAN+U (U = 2.7 eV on Mo), with Löwdin's projections of the states", "program": "our DFT code", "known_error": "In our tests on eleven compounds of Cr to Ni, VASP's U, which acts on other orbitals than our DFT code's, gave the d states 1 to 9 points more of the valence edge, in one made the lowest empty state another band's, and moved the d states' centre up by up to 0.4 eV and the anion's p down by up to 0.6 in the five where those were compared, while another choice of orbitals often changes a share by 10 to 60% of itself."}, "notes": ["Our DFT code projects the states on free atoms' orbitals, made orthogonal by Löwdin's method, and our own script averages over energy, so counts and shares are approximate.", "A shell's centre is the mean energy of the middle 80% of its filled states, over all its element's atoms, and its marks are the means around their 10% and 90% points. Its count includes its share of the bonds, so a formally empty shell has one too.", "What a shell has below the lowest energy that is counted, as in the 2s bands of N, O and F, is left out, so its count can be short.", "Energies are from the valence-band top, and states are counted down to −12 eV, or −17 for In 5s. A shell may have gaps between its marks, so its centre is a mean and needn't be a level. Weight in a distant band can pull a mark far out, and the centre too.", "The U lowers the filled states of the shell that it acts on and raises the empty ones, so these figures depend on its size.", "The shares of the highest filled and the lowest empty state are means over any states that are degenerate with them. Those within 0.3 eV can differ, since a flatter band nearby can outweigh that state.", "The rest of the states lies in shells that aren't named, such as most elements' outer s, or in no orbital, as between the atoms. Most metals' empty p shells aren't projected on, so their neighbours' counts and shares take in part of that weight.", "These states are calculated without spin–orbit coupling, which would split In 5p.", "The remaining notes are on the crystal's structure and ground state.", "The gap in r²SCAN+U may be too narrow, but a U on Mo or W can also open a gap in a crystal that is really a metal.", "r²SCAN+U can choose the wrong magnetic order, or give one to a crystal that really has none.", "A U can give moments to a compound with one d electron that really has none, as it does the metal SrVO₃, and VO₂, whose ions really pair.", "With a U, an order of the d orbitals can distort a crystal far more than it really does."], "caution": "The crystal's structure or ground state is in some doubt; see the notes after the results.", "values": {"filled_shells": {"In 5s": {"electrons_per_atom": 0.6, "centre_eV": -5.54, "lower_mark_eV": -6.9, "upper_mark_eV": -3.2}, "In 5p": {"electrons_per_atom": 0.7, "centre_eV": -3.97, "lower_mark_eV": -5.8, "upper_mark_eV": -2.1}, "Mo 4d": {"electrons_per_atom": 3.4, "centre_eV": -4.49, "lower_mark_eV": -6.8, "upper_mark_eV": -0.6}, "O 2p": {"electrons_per_atom": 4.9, "centre_eV": -3.23, "lower_mark_eV": -5.9, "upper_mark_eV": -1.4}}, "shares_within_0.3_eV_of_the_valence_band_top_percent": {"O 2p": 46, "Mo 4d": 45, "In 5p": 4, "In 5s": 3, "the rest": 3}, "shares_within_0.3_eV_of_the_conduction_band_bottom_percent": {"In 5s": 41, "Mo 4d": 12, "O 2p": 11, "In 5p": 5, "the rest": 30}, "shares_of_the_highest_filled_state_percent": {"Mo 4d": 46, "O 2p": 44, "In 5p": 4, "In 5s": 3, "the rest": 3}, "shares_of_the_lowest_empty_state_percent": {"In 5s": 45, "Mo 4d": 10, "O 2p": 8, "In 5p": 3, "the rest": 34}, "other_spins_edge_below_the_valence_band_top_eV": 0.97, "other_spins_edge_above_the_conduction_band_bottom_eV": 0.34, "top_and_bottom_have_opposite_spins": true}, "structure": {"cell": {"a": 6.093, "b": 7.248, "c": 6.379, "beta": 108.63}, "sites": [["In", "2a", 0.0024, 0, 0.0234], ["In", "2a", 0.4616, 0.9893, 0.5022], ["In", "2a", 0.488, 0.25, 0.9779], ["Mo", "2a", 0.0016, 0.7556, 0.5032], ["O", "2a", 0.0684, 0.0001, 0.4133], ["O", "2a", 0.1045, 0.2291, 0.8473], ["O", "2a", 0.1137, 0.7788, 0.8334], ["O", "2a", 0.2871, 0.6898, 0.4997], ["O", "2a", 0.3188, 0.2743, 0.5548], ["O", "2a", 0.3809, 0.0032, 0.1576], ["O", "2a", 0.3875, 0.4919, 0.1466]], "relaxed_in": "r²SCAN+U (U = 2.7 eV on Mo)", "starting_structure": "a calculated one from the Alexandria database"}, "ground_state": {"method": "r²SCAN+U", "program": "our DFT code", "energy_above_hull_meV_per_atom": 81, "magnetic_order": "ferromagnetic", "kind_of_order_is_decided_in_this_method": false}, "notes_on_the_results": {"notes": ["The remaining notes are on the crystal's structure and ground state.", "The crystal's relaxation began in space group C222_1 with 22 atoms in the primitive cell, and didn't keep that symmetry.", "The magnetic order is undecided, since an order that lay near or below parallel spins in rougher runs has no final run on this structure.", "The electrons with a U may settle in several states, and this is the lowest that a search found in this cell."]}, "run_times": {"this_property": ["Our DFT code, r²SCAN+U single point with density of states (44 atoms, 45 k-points, 360-point k-mesh for the density of states, spin-polarised): 12 min on 16 vCPUs (AMD EPYC)."]}}